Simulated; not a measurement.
{"material": "amorphous SiO₂/largely crystalline HfO₂ with an oxide layer of 50% Ba and 50% Li", "family": "dipole layers between amorphous silica and largely crystalline hafnia", "design": {"dopant": "Li", "codopant": "Ba", "share": 50}, "added_cations_1e14_per_cm2": {"Ba": 3.63, "Li": 3.63}, "method": "Learned potentials made this structure. NEP89 quenched the two films, and PET-MAD relaxed them, and then, with every mass set to 25 u, melted the middle of the stack at 5000 K, held it at 3200 K for 4.5 ps, cooled it to 1400 K in 9 ps and then to 100 K, and relaxed it. r²SCAN at 500 eV (PAW, Γ point, dipole correction) then relaxed it for up to 12 steps, towards 0.12 eV/Å. Atoms tagged 0 stayed where the potentials put them, and those tagged 2 moved as one body. The undoped stacks' and crystalline oxides' values were calculated beforehand in the DFT code, with the same PAW files. A threshold shift is the vacuum step of a blank, which is the same stack with a layer of HfO₂, less this stack's.", "check_against_measurements": "This method missed its check: for six elements, differences between mean shifts were 0.32 V off, where 0.25 was allowed and predicting no change gives 0.44. That supports a large change's direction, and not its size. The other quantities are unchecked. No measured shift was compared for Ba. No measured shift was compared for Li.", "limits": "There is no silicon channel, gate metal or fixed charge, and the layer was put at the interface by hand. The potentials have no explicit long-range electrostatics. PET-MAD's energies favour large dipoles more than r²SCAN's do, so it probably exaggerates differences between layers. The slab's free faces can set its gap. The melt's height is fixed by an assumed volume for each oxide, which the added thickness mostly repeats.", "note": "This is one small glass. Its step scatters from glass to glass by 0.6 to 1.2 V, depending on the layer, so only the mean of many is a prediction. A state's shares are as the DFT code divides it among the atoms, and another division would give other shares.", "zero_of_the_shifts": "The blank only adds HfO₂ to HfO₂, which should shift nothing, yet its vacuum step lies 0.26 ± 0.05 V from that of the stack with no layer, for an unknown cause. So the zero of these shifts is unsure by about that much, and those from the blank were mostly more negative than the measured ones.", "threshold_shift_of_all_cells_V": {"mean": -1.158, "standard_error": 0.077, "cells": 126, "mean_from_the_stack_with_no_layer": -0.893}, "r2SCAN": {"vacuum_step_hafnia_less_silica_eV": 0.479, "slab_gap_eV": 3.822, "highest_filled_state_shares": {"O": 0.95, "Si": 0.0, "Hf": 0.05, "Li": 0.0, "Ba": 0.0}, "lowest_empty_state_shares": {"O": 0.7, "Si": 0.27, "Hf": 0.0, "Li": 0.01, "Ba": 0.02}, "threshold_shift_V": -1.98, "largest_force_left_eV_per_angstrom": 0.084, "dopants": {"Ba": {"effective_coordination_number": 4.93, "oxygen_bond_angstrom": 2.664, "share_of_its_oxygens_on_Si": 0.67, "share_of_its_oxygens_on_Hf": 0.44}, "Li": {"effective_coordination_number": 2.81, "oxygen_bond_angstrom": 1.947, "share_of_its_oxygens_on_Si": 0.64, "share_of_its_oxygens_on_Hf": 0.45}}, "Si_O_Si_bridges": 41, "oxygens_on_one_Si": 14, "O_O_bonds": 0}, "structure_from_the_learned_potentials": {"cell_angstrom": [10.5, 10.5, 29.0], "elements": "O Si O O O O Si O O O Si O O O Si O O Si O Si O Si O O O Si O Si Si O Si Si O O O O Si O O O O O Si O O O O O Si Si Si Si O O O O O O O O Si O O Si Si Si O O Si O Si O O Hf O Hf Hf Hf Hf O Hf O Hf Hf O O Hf O Hf O Hf O Hf O O Hf O O O Hf O Hf O O O O O O O O O O Hf O O O O O O O O O O O Hf Hf Hf O Hf O O Hf O O O O Hf O Hf O Hf O O O Li Ba Ba O Li Li O O Li Ba O O O Ba", "tags": "01010000100110100100010101110100001000111101111011010101101111101001001111221122122112121211222211111221222112212122211112221221111212111222212111111111111111", "positions_angstrom": [[2.121, 7.28, 5.446], [6.038, 9.045, 10.125], [10.264, 1.556, 8.181], [5.172, 9.552, 17.807], [2.691, 8.242, 7.935], [8.355, 8.876, 7.0], [4.831, 10.38, 6.329], [0.05, 10.174, 6.22], [4.193, 0.248, 12.574], [6.27, 8.581, 8.568], [0.687, 0.964, 6.957], [2.652, 7.481, 12.195], [1.654, 2.67, 10.018], [10.127, 7.461, 5.817], [1.114, 7.206, 11.744], [0.096, 8.623, 8.232], [5.405, 4.219, 6.595], [4.935, 5.133, 10.354], [1.073, 3.748, 7.785], [0.381, 2.865, 8.94], [3.674, 9.359, 5.751], [9.374, 2.53, 11.453], [3.021, 3.514, 5.922], [7.258, 8.582, 11.024], [0.8, 4.905, 5.462], [2.363, 6.952, 16.198], [3.092, 6.415, 14.917], [4.616, 8.011, 17.759], [0.868, 6.426, 6.029], [3.406, 4.589, 10.434], [1.425, 3.586, 6.21], [3.498, 0.993, 8.552], [4.831, 1.484, 5.855], [4.603, 10.494, 7.922], [5.88, 0.212, 10.475], [6.742, 6.724, 6.838], [9.913, 8.779, 6.77], [4.023, 2.496, 8.154], [3.235, 0.38, 10.016], [10.129, 3.424, 12.618], [5.634, 7.01, 17.075], [10.475, 8.116, 12.368], [6.857, 8.356, 7.082], [4.971, 6.276, 11.509], [0.608, 5.651, 11.83], [9.67, 3.25, 9.979], [6.155, 4.233, 10.882], [1.055, 6.288, 7.648], [9.85, 5.039, 12.656], [7.053, 4.122, 12.226], [1.317, 7.613, 8.538], [5.184, 9.85, 13.589], [0.813, 2.128, 5.807], [6.7, 10.326, 13.586], [2.126, 0.716, 7.7], [5.068, 8.279, 13.106], [2.418, 3.13, 12.636], [6.137, 9.443, 6.086], [4.254, 2.34, 11.048], [1.224, 7.471, 10.108], [4.217, 7.64, 11.873], [9.585, 0.986, 11.588], [9.877, 5.546, 14.159], [5.452, 5.758, 7.209], [4.436, 0.752, 11.052], [3.242, 7.932, 6.417], [4.287, 6.706, 6.602], [4.53, 8.564, 10.563], [4.372, 2.923, 6.611], [5.309, 5.519, 8.815], [2.822, 3.204, 11.094], [8.319, 5.258, 12.08], [2.524, 0.421, 17.994], [5.96, 3.664, 19.381], [2.536, 3.519, 21.533], [4.286, 4.933, 22.019], [7.392, 6.071, 17.745], [9.463, 3.976, 19.176], [4.286, 10.18, 22.033], [6.04, 6.045, 21.739], [6.461, 0.566, 18.742], [9.535, 3.515, 21.537], [0.786, 4.931, 22.019], [2.497, 5.67, 19.3], [7.703, 7.494, 19.094], [2.536, 0.793, 21.737], [9.581, 7.662, 19.559], [4.285, 8.806, 23.504], [9.531, 0.386, 18.519], [7.782, 3.558, 23.492], [2.367, 9.053, 19.34], [0.628, 3.781, 15.858], [9.537, 2.264, 23.121], [2.535, 8.767, 21.549], [4.282, 3.561, 23.49], [0.787, 10.179, 22.033], [2.436, 3.052, 18.36], [7.466, 2.325, 19.097], [7.699, 4.842, 19.836], [10.036, 5.56, 16.205], [4.815, 1.973, 19.436], [7.788, 4.931, 22.022], [0.785, 6.365, 23.55], [7.952, 10.267, 19.871], [4.286, 1.122, 23.549], [6.033, 3.521, 21.535], [6.033, 8.768, 21.549], [9.71, 6.01, 18.35], [0.765, 7.262, 16.111], [0.786, 1.121, 23.551], [0.789, 3.56, 23.49], [8.783, 4.16, 17.218], [2.536, 7.512, 23.128], [8.286, 6.576, 16.039], [7.791, 6.365, 23.553], [9.536, 0.788, 21.742], [6.038, 0.793, 21.739], [3.115, 8.297, 16.934], [1.275, 7.356, 19.617], [0.781, 4.724, 19.923], [0.965, 10.422, 19.964], [9.537, 6.043, 21.735], [9.534, 8.764, 21.548], [4.286, 6.366, 23.548], [2.882, 1.631, 19.67], [7.784, 10.178, 22.035], [6.036, 2.269, 23.12], [6.435, 4.154, 13.683], [1.259, 2.213, 16.908], [5.551, 1.556, 16.881], [2.801, 1.8, 15.592], [2.537, 2.27, 23.118], [6.074, 4.491, 17.602], [2.535, 6.045, 21.734], [2.488, 5.756, 17.349], [10.375, 2.255, 18.676], [4.027, 0.445, 16.554], [7.786, 1.12, 23.554], [9.538, 7.511, 23.128], [0.786, 8.806, 23.504], [6.038, 7.514, 23.13], [4.244, 4.832, 19.914], [7.781, 8.805, 23.506], [10.111, 8.978, 18.238], [1.196, 3.681, 13.939], [9.552, 9.419, 10.437], [4.45, 4.459, 15.536], [7.896, 0.339, 17.374], [2.973, 1.613, 13.649], [7.4, 0.741, 12.089], [4.37, 9.929, 14.945], [7.791, 2.679, 11.907], [0.189, 9.136, 16.474], [7.814, 7.603, 13.606], [10.498, 0.656, 16.649], [3.886, 10.23, 20.0], [3.878, 7.511, 19.142], [7.776, 2.214, 15.679]]}, "structure_after_r2SCAN": {"cell_angstrom": [10.5, 10.5, 29.0], "elements": "O Si O O O O Si O O O Si O O O Si O O Si O Si O Si O O O Si O Si Si O Si Si O O O O Si O O O O O Si O O O O O Si Si Si Si O O O O O O O O Si O O Si Si Si O O Si O Si O O Hf O Hf Hf Hf Hf O Hf O Hf Hf O O Hf O Hf O Hf O Hf O O Hf O O O Hf O Hf O O O O O O O O O O Hf O O O O O O O O O O O Hf Hf Hf O Hf O O Hf O O O O Hf O Hf O Hf O O O Li Ba Ba O Li Li O O Li Ba O O O Ba", "tags": "01010000100110100100010101110100001000111101111011010101101111101001001111221122122112121211222211111221222112212122211112221221111212111222212111111111111111", "positions_angstrom": [[2.121, 7.28, 5.446], [6.103, 9.093, 10.117], [10.264, 1.556, 8.181], [5.405, 9.991, 17.731], [2.691, 8.242, 7.935], [8.355, 8.876, 7.0], [4.831, 10.38, 6.329], [0.05, 10.174, 6.22], [4.338, 0.372, 12.519], [6.27, 8.581, 8.568], [0.687, 0.964, 6.957], [2.677, 7.69, 12.204], [1.686, 2.643, 9.965], [10.127, 7.461, 5.817], [1.168, 7.317, 11.756], [0.096, 8.623, 8.232], [5.405, 4.219, 6.595], [4.928, 5.201, 10.37], [1.073, 3.748, 7.785], [0.381, 2.865, 8.94], [3.674, 9.359, 5.751], [9.414, 2.657, 11.489], [3.021, 3.514, 5.922], [7.347, 8.623, 10.971], [0.8, 4.905, 5.462], [2.635, 7.352, 16.093], [3.421, 6.791, 14.86], [4.869, 8.44, 17.684], [0.868, 6.426, 6.029], [3.407, 4.625, 10.395], [1.425, 3.586, 6.21], [3.498, 0.993, 8.552], [4.831, 1.484, 5.855], [4.603, 10.494, 7.922], [5.967, 0.27, 10.386], [6.742, 6.724, 6.838], [9.913, 8.779, 6.77], [4.023, 2.496, 8.154], [3.28, 0.399, 10.025], [10.182, 3.552, 12.643], [5.919, 7.478, 16.997], [10.503, 8.221, 12.333], [6.857, 8.356, 7.082], [4.902, 6.352, 11.512], [0.73, 5.751, 11.905], [9.71, 3.316, 9.981], [6.189, 4.365, 10.903], [1.055, 6.288, 7.648], [9.916, 5.178, 12.669], [7.141, 4.309, 12.209], [1.317, 7.613, 8.538], [5.31, 9.982, 13.554], [0.813, 2.128, 5.807], [6.843, 10.376, 13.488], [2.126, 0.716, 7.7], [5.13, 8.406, 13.109], [2.477, 3.093, 12.543], [6.137, 9.443, 6.086], [4.336, 2.399, 10.909], [1.261, 7.492, 10.104], [4.252, 7.759, 11.906], [9.598, 1.108, 11.629], [9.842, 5.725, 14.148], [5.452, 5.758, 7.209], [4.537, 0.814, 10.986], [3.242, 7.932, 6.417], [4.287, 6.706, 6.602], [4.597, 8.65, 10.58], [4.372, 2.923, 6.611], [5.309, 5.519, 8.815], [2.871, 3.206, 11.015], [8.433, 5.382, 11.978], [2.779, 0.876, 17.89], [6.209, 4.102, 19.285], [2.781, 3.955, 21.424], [4.532, 5.37, 21.91], [7.657, 6.511, 17.685], [9.715, 4.382, 19.098], [4.531, 10.617, 21.923], [6.286, 6.482, 21.629], [6.746, 0.996, 18.631], [9.78, 3.952, 21.428], [1.031, 5.367, 21.91], [2.737, 6.096, 19.217], [7.983, 7.926, 19.026], [2.781, 1.23, 21.627], [9.86, 8.063, 19.488], [4.53, 9.243, 23.395], [9.811, 0.768, 18.401], [8.027, 3.994, 23.382], [2.607, 9.479, 19.241], [0.89, 4.15, 15.759], [9.782, 2.701, 23.011], [2.781, 9.204, 21.44], [4.528, 3.998, 23.38], [1.032, 10.615, 21.923], [2.699, 3.484, 18.243], [7.718, 2.772, 18.966], [7.946, 5.281, 19.721], [10.313, 5.945, 16.146], [5.083, 2.397, 19.282], [8.033, 5.367, 21.913], [1.031, 6.802, 23.44], [8.222, 10.717, 19.758], [4.532, 1.558, 23.44], [6.278, 3.957, 21.426], [6.279, 9.205, 21.44], [9.987, 6.412, 18.268], [1.038, 7.65, 15.919], [1.032, 1.557, 23.441], [1.034, 3.996, 23.38], [9.036, 4.593, 17.132], [2.782, 7.948, 23.019], [8.595, 7.037, 16.013], [8.037, 6.801, 23.443], [9.781, 1.224, 21.632], [6.284, 1.23, 21.629], [3.362, 8.69, 16.858], [1.528, 7.779, 19.545], [1.03, 5.137, 19.824], [1.198, 10.849, 19.845], [9.783, 6.48, 21.625], [9.78, 9.201, 21.438], [4.531, 6.803, 23.439], [3.157, 2.076, 19.575], [8.03, 10.615, 21.925], [6.282, 2.705, 23.01], [6.569, 4.423, 13.678], [1.514, 2.586, 16.828], [5.789, 1.99, 16.706], [3.042, 2.176, 15.477], [2.782, 2.706, 23.009], [6.319, 4.933, 17.508], [2.78, 6.482, 21.624], [2.675, 6.172, 17.262], [10.616, 2.666, 18.539], [4.281, 0.852, 16.465], [8.032, 1.556, 23.445], [9.783, 7.948, 23.019], [1.032, 9.243, 23.395], [6.283, 7.95, 23.02], [4.49, 5.25, 19.802], [8.027, 9.242, 23.396], [10.386, 9.359, 18.132], [1.345, 3.681, 13.873], [9.616, 9.543, 10.444], [4.571, 4.704, 15.592], [8.158, 0.755, 17.263], [3.16, 1.705, 13.615], [7.529, 0.89, 12.114], [4.526, 10.222, 14.903], [7.837, 2.833, 11.928], [0.397, 9.498, 16.334], [7.912, 7.777, 13.636], [10.773, 1.026, 16.537], [4.114, 10.673, 19.892], [4.132, 7.936, 19.061], [8.048, 2.724, 15.657]]}, "run_times": ["melt and quench of 2 cells with the learned potential PET-MAD, 64 runs (158 atoms): 1,966 to 4,964 s each on 4 vCPUs (AMD EPYC, Intel Xeon).", "r²SCAN relaxation, 126 runs (158 atoms): 101 to 1,729 s each on 16 vCPUs (AMD EPYC, Intel Xeon).", "HSE06 single point, 4 runs (158 atoms): 410 to 620 s each on 16 vCPUs (AMD EPYC)."]}